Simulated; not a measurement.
{"material": "amorphous Si₇₈B₂₂ oxide", "nominal_atomic_percent": {"B": 7.61, "O": 65.4, "Si": 26.99}, "how_its_cells_were_made": "The learned potential PET-MAD-S 1.6 cooled 6 melts of about 103 atoms (starting temperature 4300 to 4500 K) at 120 K/ps, with its pressure corrected to DFT's, to 45% of their starting temperature, and then to 300 K in a few ps. VASP, in r²SCAN+rVV10 without spin, then relaxed each glass's atoms and volume at 0 K. Springs kept the hot anions from pairing. So fast a quench leaves more disorder than a real glass has, and the composition may really crystallise or unmix.", "cell": "Number 4 of 6. One cell's values scatter about the glass's.", "atoms_in_the_cell": {"B": 8, "O": 68, "Si": 28}, "structure": {"method": "A learned potential's quench, last relaxed in r²SCAN+rVV10 by our DFT code.", "cubic_cell_side_angstrom": 11.635, "positions_angstrom": {"B": [[6.58, 9.48, 0.9], [10.23, 5.57, 7.11], [5.09, 11.15, 5.75], [7.21, 0.14, 1.82], [10.22, 3.85, 3.32], [2.08, 2.81, 3.5], [0.6, 10.06, 9.05], [4.34, 1.94, 7.97]], "O": [[7.05, 4.67, 8.77], [3.48, 1.18, 8.74], [8.95, 6.94, 3.79], [1.52, 9.32, 5.28], [5.33, 9.23, 1.39], [2.2, 3.0, 4.83], [11.56, 7.39, 4.3], [6.06, 4.08, 6.46], [8.79, 4.48, 10.65], [8.05, 0.69, 2.77], [10.92, 3.65, 2.17], [7.96, 2.5, 7.58], [4.01, 8.33, 5.05], [2.11, 6.74, 10.48], [3.08, 10.22, 3.39], [1.02, 1.6, 9.66], [0.94, 8.75, 9.21], [8.11, 6.87, 9.95], [8.37, 9.44, 9.4], [4.85, 5.84, 4.81], [9.84, 9.66, 7.23], [1.35, 6.48, 7.99], [7.25, 1.77, 4.97], [8.1, 1.96, 10.1], [4.46, 2.81, 1.43], [3.44, 8.0, 8.58], [6.63, 3.36, 0.12], [1.5, 1.59, 7.06], [8.96, 0.18, 8.43], [6.76, 3.02, 2.72], [5.87, 11.06, 4.59], [10.33, 2.45, 8.79], [3.79, 10.76, 5.9], [4.44, 5.83, 9.65], [11.34, 1.22, 1.27], [8.49, 11.26, 5.62], [5.98, 8.13, 9.22], [7.11, 8.71, 11.55], [2.08, 2.23, 0.58], [10.53, 9.76, 4.75], [5.47, 2.49, 8.51], [7.35, 10.47, 1.47], [5.91, 0.11, 6.72], [4.05, 7.25, 2.69], [10.96, 10.43, 9.41], [0.66, 9.43, 2.8], [7.27, 6.25, 5.72], [5.22, 6.5, 7.28], [9.22, 2.99, 3.72], [1.61, 1.59, 3.07], [9.01, 2.54, 0.81], [0.72, 4.19, 9.21], [1.81, 11.29, 1.29], [1.52, 10.95, 8.56], [11.19, 3.18, 11.21], [11.34, 4.79, 6.89], [4.36, 7.06, 0.18], [6.28, 0.93, 1.18], [9.53, 5.47, 8.27], [9.91, 6.46, 6.14], [2.26, 4.16, 7.11], [6.35, 7.76, 3.82], [8.12, 8.75, 5.47], [3.98, 2.25, 6.67], [2.72, 8.89, 1.15], [3.12, 4.67, 0.13], [10.59, 4.91, 4.09], [2.43, 3.81, 2.63]], "Si": [[6.62, 3.41, 7.82], [10.61, 2.63, 0.95], [4.81, 7.29, 4.1], [3.08, 9.65, 4.92], [7.38, 8.31, 10.02], [3.49, 6.02, 10.96], [6.02, 2.53, 1.36], [11.62, 2.85, 9.7], [7.87, 2.15, 3.52], [5.83, 5.62, 6.09], [9.26, 9.85, 5.74], [9.52, 10.32, 8.67], [8.13, 3.12, 11.21], [2.05, 9.96, 2.15], [1.96, 7.53, 9.06], [10.3, 6.41, 4.55], [3.02, 3.44, 1.15], [0.24, 8.98, 4.3], [7.68, 7.42, 4.68], [4.81, 7.12, 8.7], [8.88, 1.75, 8.7], [8.37, 5.4, 9.38], [1.03, 4.91, 7.8], [2.46, 2.73, 6.37], [1.31, 1.16, 1.53], [4.14, 8.14, 1.34], [1.89, 0.89, 8.5], [7.02, 0.26, 5.47]]}}, "density": {"method": "The volume that VASP's r²SCAN+rVV10 gave after the learned potential's quench.", "known_error": "It was 4% from the measured density (root mean square) in 45 oxide glasses and dense films.", "g_per_cm3": 2.07}, "thermal_conductivity": {"method": "Calculated by the harmonic theory of Allen and Feldman, in r²SCAN+rVV10 without spin, by our plane-wave PAW DFT code. That relaxed the cell's atoms again at its volume, to 0.003 eV/Å, and found its force constants by perturbation theory, at 500 eV and Γ. They were interpolated to 4×4×4 wavevectors, with the long-ranged forces of the Born charges. A mode's diffusivity sums its couplings to the others by the heat flux, and we gave that sum's delta function a Gaussian's standard deviation of 1.5 meV, which is four spacings of the lower half of the modes. The modes have Bose–Einstein statistics, and the structure is frozen at every temperature. Anharmonicity, the long free paths of sound waves, any electrons' heat and a film's interfaces are left out.", "known_error": "It usually reads low, and it failed its check on films. For about 55 bulk oxide glasses at room temperature, it gave a median 0.8 of the measured value, and 0.65 to 1.1 for eight in ten. About a quarter of those were measured as diffusivities, which we multiplied by our own heat capacities. For 19 oxide and nitride films the median was 0.8 too, but that range was 0.5 to 1.6, and it predicted the changes between one laboratory's films no better than assuming none. In–Zn and In–Ga–Zn oxides read 0.45 to 0.75, and no oxide of Hf or Zr could be checked. Other temperatures are nearly unchecked, and the cold values can be much lower still, as Si₃N₄'s was at 100 K.", "at_300_k_w_per_m_k": 0.856, "along_x_y_and_z_at_300_k_w_per_m_k": [0.961, 0.921, 0.686], "by_temperature_w_per_m_k": {"100 K": 0.448, "150 K": 0.604, "200 K": 0.713, "250 K": 0.794, "300 K": 0.856, "400 K": 0.943, "500 K": 0.999, "600 K": 1.04}}, "dielectric_response": {"method": "Perturbation theory in r²SCAN+rVV10 by our DFT code, on a shifted 2×2×2 mesh, with the ions' part from the harmonic modes at Γ. One soft mode can dominate that part in a cell.", "known_error": "These weren't themselves checked against measurements. In 356 oxide cells both constants were a median 2% above those of a method in VASP, whose static constant erred by about 25% against measured oxides. That one was 1.6 to 1.8 times too high for five of nine films with much La or Zr, and only 0.4 to 0.6 of the four highest measured constants, those of Nb₂O₅, SrTa₂O₆, LaLuO₃ and a bismuth borate.", "electronic_dielectric_constant": 2.08, "static_dielectric_constant": 3.5, "mean_born_charges_e": {"B": 2.22, "O": -1.57, "Si": 3.18}}, "run_times": ["r²SCAN+rVV10 relaxation, perturbation theory with a field and Allen–Feldman sums in our DFT code (104 atoms): 508 s on 16 vCPUs (AMD EPYC)."]}